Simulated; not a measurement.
{"formula": "Cu3TaTe2Se2", "space_group": "Cmm2", "property": "effective masses", "method": {"name": "r²SCAN+rVV10 without spin–orbit coupling or phonons, as the bare bands' conductivity masses, averaged over each edge's carriers at 300 K", "program": "The DFT code and BoltzTraP2 26.3.1", "known_error": "In our tests against HSE06 with spin–orbit coupling, r²SCAN's mean masses were 8% off for the electrons of 12 semiconductors and 13% off for the holes of nine, which were mostly too light."}, "notes": ["A carrier's mass is the harmonic mean over directions.", "The distance to the next band is the least at one k-point, among the states within 0.1 eV of the edge.", "Spin–orbit coupling on its heavy atoms can change the masses markedly.", "Coordinates of k are in the reciprocal axes of the conventional cell.", "The remaining notes are on the crystal's structure and ground state.", "r²SCAN+rVV10 puts Cu's and Ag's filled d levels too high, so such a compound's gap is typically 0.6 to 1.1 eV too narrow, and can close."], "values": {"electron_mass_mₑ": 1.0, "electron_masses_by_direction_mₑ": {"along a": 0.69, "along b": 1.0, "along c": 1.8}, "electron_density_of_states_mass_mₑ": 1.4, "effective_density_of_conduction_states_at_300_K_per_cm3": 4.3e+19, "conduction_bottom_at": "zone-boundary point k = (0, 0, 0.5)", "distance_to_the_next_conduction_band_eV": 0.46, "hole_mass_mₑ": 0.52, "hole_masses_by_direction_mₑ": {"along a": 0.38, "along c": 0.53, "along b": 0.81}, "hole_density_of_states_mass_mₑ": 0.52, "effective_density_of_valence_states_at_300_K_per_cm3": 9.5e+18, "valence_top_at": "zone-boundary point k = (0, 1, 0.5)", "distance_to_the_next_valence_band_eV": 0.02}, "structure": {"cell": {"a": 8.081, "b": 8.254, "c": 5.738}, "sites": [["Cu", "2a", 0, 0, 0], ["Cu", "4c", 0.25, 0.25, 0.4886], ["Ta", "2a", 0, 0, 0.495], ["Te", "4d", 0.2685, 0, 0.7599], ["Se", "4e", 0, 0.2414, 0.2489]], "relaxed_in": "r²SCAN+rVV10", "starting_structure": "a calculated one from the Materials Project"}, "ground_state": {"method": "r²SCAN+rVV10", "program": "dft", "energy_above_hull_meV_per_atom": 2, "magnetic_order": "none"}, "run_times": {"this_property": ["r²SCAN+rVV10 single point with band energies, 2 runs (8 atoms, 48 k-points): 18 s (bands at 54 k-points) and 22 s (bands at 51 k-points) on 4 vCPUs (AMD EPYC).", "r²SCAN+rVV10 single point with band energies, 4 runs (8 atoms, 48 k-points): from 14 s to 24 s (both of those: bands at 320 k-points) on 16 vCPUs (AMD EPYC), summing to 75 s.", "BoltzTraP2, band interpolation and Boltzmann transport (8 atoms, 6 bands, 606 irreducible k-points): 22 s on 4 vCPUs (AMD EPYC).", "Together these used 24 vCPU-minutes."]}}